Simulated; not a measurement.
{"formula": "TmCd2", "space_group": "P6/mmm", "property": "electric field gradients and quadrupole couplings", "method": {"name": "r²SCAN", "program": "our DFT code", "known_error": "In our tests on 74 crystals, 83 quadrupole couplings of various elements lay typically 10% from the measured ones, and within 25% four times in five, though small ones can be far off."}, "notes": ["The gradients are for atoms at rest. Vzz is the tensor's principal value of largest size.", "In our tests on five metals of lanthanides with 4f in the core, each relaxed in both codes, our DFT code's and VASP's gradients at atoms other than the lanthanide and Pt differed by up to a quarter, and small ones and their asymmetries by more.", "The remaining notes are on the crystal's structure and ground state.", "Tm is calculated as trivalent, with its 4f electrons held in the core, so their moment and levels are left out. Its PAW file is pslibrary's, regenerated with an added f projector that was set by agreement with VASP."], "values": {"sites": {"Tm": {"Vzz_1e21_V_per_m2": null}, "Cd": {"Vzz_1e21_V_per_m2": 13.2, "asymmetry": 0.0, "Vzz_axis": "along c"}}}, "structure": {"cell": {"a": 4.872, "c": 3.408}, "sites": [["Tm", "1a", 0, 0, 0], ["Cd", "2d", "1/3", "2/3", 0.5]], "relaxed_in": "r²SCAN", "starting_structure": "a measured one from the Crystallography Open Database"}, "ground_state": {"method": "r²SCAN", "program": "our DFT code", "energy_above_hull_meV_per_atom": 0, "magnetic_order_without_4f_moments": "none"}, "notes_on_the_results": {"notes": ["In 10²¹ V/m², Vzz comes out as −8.13 (asymmetry 0.00) at Tm. That isn't given as a value, since the 4f electrons are frozen as a round shell, which leaves out their own gradient.", "The remaining notes are on the crystal's structure and ground state.", "The crystal's relaxation began in space group P-3m1 with 3 atoms in the primitive cell, and ended within 0.03 Å of the higher symmetry of space group P6/mmm."]}, "run_times": {"this_property": ["Our DFT code, r²SCAN single point with electric field gradients (3 atoms, 16,128 k-points): 18 s on 16 vCPUs (AMD EPYC).", "Our DFT code, r²SCAN single point with electric field gradients (3 atoms, 6,561 k-points): 19 s on 4 vCPUs (AMD EPYC).", "Together these used 6.1 vCPU-minutes."]}}